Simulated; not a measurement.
{"formula": "CrMnZn", "space_group": "Imm2", "property": "electric field gradients and quadrupole couplings", "method": {"name": "r²SCAN", "program": "dft", "known_error": "In our tests on 74 crystals, none a known magnet or with a U, 83 quadrupole couplings lay typically 10% from the measured ones, but small ones can be far off, and in four salts with nearly degenerate d orbitals Fe's Mössbauer splittings were mostly 1.6 to 3 times too large."}, "notes": ["The gradients are for atoms at rest. Vzz is the tensor's principal value of largest size. A coupling is the size of eQVzz/h, for the isotope's tabulated quadrupole moment Q (Stone, IAEA, INDC(NDS)-0833, 2021).", "The gradients are those of the magnetic state, whose order, uneven filling of the orbitals or slight distortion can give a site a gradient or an asymmetry that the structure's symmetry forbids. Where it makes a site's atoms differ, the largest is given. An NQR line leaves out the hyperfine field of that order, which would split it.", "The remaining notes are on the crystal's structure and ground state.", "r²SCAN can give a metal moments that are too large, or that the real one lacks, and can choose the wrong order.", "r²SCAN's large moments on Cr or Mn made several metals' volumes over 5% too large in our tests."], "caution": "Some of these results are doubtful; see the notes after them.", "values": {"sites": {"Cr": {"Vzz_1e21_V_per_m2": -1.53, "asymmetry": 0.11, "isotope": "53Cr", "quadrupole_coupling_size_MHz": 5.55, "highest_NQR_line_MHz": 2.78}, "Mn": {"Vzz_1e21_V_per_m2": -1.36, "asymmetry": 0.61, "Vzz_axis": "along c (along its bonds to Cr and Zn)", "isotope": "55Mn", "quadrupole_coupling_size_MHz": 10.8, "highest_NQR_line_MHz": 3.05}, "Zn": {"Vzz_1e21_V_per_m2": -3.87, "asymmetry": 0.15, "isotope": "67Zn", "quadrupole_coupling_size_MHz": 11.4, "highest_NQR_line_MHz": 3.41}}}, "structure": {"cell": {"a": 3.05, "b": 3.366, "c": 8.322}, "sites": [["Cr", "2a", 0, 0, 0], ["Mn", "2a", 0, 0, 0.3415], ["Zn", "2a", 0, 0, 0.6714]], "relaxed_in": "r²SCAN", "starting_structure": "a calculated one from the Alexandria database"}, "ground_state": {"method": "r²SCAN", "program": "dft", "energy_above_hull_meV_per_atom": 0, "magnetic_order": "ferrimagnetic"}, "notes_on_the_results": {"notes": ["By Löwdin's projections, Mn's d orbitals hold 5.64 electrons, and dxy + dx²−y² − (dxz + dyz)/2 − dz² is +0.03, with z along the axis of Vzz. These counts move charge from anions to cations, so they compare only between sites with like neighbours, and to about 0.03 electron. A positive imbalance makes Vzz more positive, but uneven p orbitals, which aren't counted, often outweigh it.", "At Cr and Zn, a coarser mesh of k-points may change the gradient by up to a quarter, or by 0.04 × 10²¹ V/m² where it is small."]}, "run_times": {"this_property": ["r²SCAN single point with electric field gradients, 2 runs (3 atoms, spin-polarised): 1.9 min (24,696 k-points) and 2.0 min (9,408 k-points) on 16 vCPUs.", "r²SCAN single point (3 atoms, 5,400 k-points, spin-polarised): 56 s on 16 vCPUs (Intel Xeon).", "Together these used 77 vCPU-minutes."]}}